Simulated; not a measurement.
{"formula": "Li5HgCd4", "space_group": "P4/mmm", "property": "plasma frequency and Fermi velocity", "method": {"name": "r²SCAN", "program": "The DFT code and BoltzTraP2 26.3.1", "known_error": "In our tests on 28 metals, its plasma frequencies missed the measured ones by 13% in the median and were mostly too high, most of all in the magnets Fe and FeSn, at 1.7 and 2.6 times the measured."}, "notes": ["BoltzTraP2 interpolated the bands from 304 irreducible k-points. The sums over the Fermi surface are at 300 K, without spin–orbit coupling. The plasma frequency is Drude's, unscreened. All electrons are taken to have one mean free path λ, which isn't calculated. Correlations that make electrons heavier are left out."], "values": {"plasma_frequency_eV": 7.49, "rms_fermi_velocity_1e5_m_per_s": 11.4, "resistivity_times_mean_free_path_1e-16_ohm_m2": 10.4, "lowest_plasma_frequency_eV": 7.41, "highest_plasma_frequency_eV": 7.66, "resistivity_times_mean_free_path_along_best_axis_1e-16_ohm_m2": 10.2, "resistivity_times_mean_free_path_along_worst_axis_1e-16_ohm_m2": 10.9}, "structure": {"cell": {"a": 3.312, "c": 16.239}, "sites": [["Li", "1a", 0, 0, 0], ["Li", "2g", 0, 0, 0.2012], ["Li", "2g", 0, 0, 0.4041], ["Hg", "1d", 0.5, 0.5, 0.5], ["Cd", "2h", 0.5, 0.5, 0.1], ["Cd", "2h", 0.5, 0.5, 0.3011]], "relaxed_in": "r²SCAN", "starting_structure": "a calculated one from the Alexandria database"}, "ground_state": {"method": "r²SCAN", "program": "dft", "energy_above_hull_meV_per_atom": 16, "magnetic_order": "none"}, "notes_on_the_results": {"notes": ["The plasma frequency is 7.41 eV in the ab plane and 7.66 along c, with a root mean square of 7.49. On their own k-mesh, these sums have 0.29 states per eV and atom at the Fermi level.", "The resistivity times λ is 10.2 × 10⁻¹⁶ Ω m² in the ab plane and 10.9 along c, with a harmonic mean of 10.4."]}, "run_times": {"this_property": ["r²SCAN single point with band energies (10 atoms, 288 k-points, bands at 56 k-points): 12 s on 4 vCPUs (AMD EPYC).", "r²SCAN single point with band energies, 4 runs (10 atoms, 288 k-points): from 8 s (bands at 320 k-points) to 11 s (bands at 128 k-points) on 16 vCPUs, summing to 38 s.", "BoltzTraP2, band interpolation and Boltzmann transport, 3 runs (10 atoms, 8 bands): from 11 s (304 irreducible k-points) to 22 s (56 irreducible k-points) on 4 vCPUs (AMD EPYC), summing to 47 s.", "Together these used 14 vCPU-minutes."]}}